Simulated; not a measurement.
{"formula": "SrPdSnSi2", "space_group": "I4mm", "property": "Bader charges", "method": {"name": "r²SCAN, with Bader's analysis of the density", "program": "our DFT code", "known_error": "In our tests on over 100 crystals, our DFT code's and VASP's mean charges of an element differed by 0.01 e in the median, and by about 0.3 e at most, in perchlorates, where our DFT code's match a calculation with all the electrons."}, "notes": ["A Bader charge is not an oxidation state: in a salt it's usually smaller, and in an alloy it also counts how the atoms share the space.", "Our own script averages the atoms' charges, and gives any maximum of the density on a bond between two like atoms of a non-metal or metalloid to those atoms.", "Electrons between the atoms, as in an electride, count as an atom's unless the density has a maximum there.", "The values leave out spin–orbit coupling."], "values": {"mean_charges_e": {"Sr": 1.4, "Pd": -1.04, "Sn": -0.21, "Si": -0.07}, "mean_basin_volumes_Å3": {"Sr": 18.8, "Pd": 22.7, "Sn": 25.9, "Si": 19.7}}, "structure": {"cell": {"a": 4.513, "c": 10.477}, "sites": [["Sr", "2a", 0, 0, 0], ["Pd", "2a", 0, 0, 0.3454], ["Sn", "2a", 0, 0, 0.6026], ["Si", "4b", 0, 0.5, 0.2547]], "relaxed_in": "r²SCAN", "starting_structure": "a calculated one from the Open Quantum Materials Database"}, "ground_state": {"method": "r²SCAN", "program": "our DFT code", "energy_above_hull_meV_per_atom": 91, "magnetic_order": "none"}, "run_times": {"this_property": ["Our DFT code, r²SCAN single point with Bader charges (5 atoms, 864 k-points): 14 s on 4 vCPUs (AMD EPYC)."]}}